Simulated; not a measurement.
{"formula": "Mg5InAl", "space_group": "C2/c", "property": "Bader charges", "method": {"name": "r²SCAN, with Bader's analysis of the density", "program": "our DFT code", "known_error": "In our tests on over 100 crystals, our DFT code's and VASP's mean charges of an element differed by 0.01 e in the median, and by about 0.3 e at most, in perchlorates, where our DFT code's match a calculation with all the electrons."}, "notes": ["A Bader charge is not an oxidation state: in a salt it's usually smaller, and in an alloy it also counts how the atoms share the space.", "Our own script averages the atoms' charges, and gives any maximum of the density on a bond between two like atoms of a non-metal or metalloid to those atoms.", "Electrons between the atoms, as in an electride, count as an atom's unless the density has a maximum there."], "values": {"mean_charges_e": {"Mg": 1.22, "In": -2.86, "Al": -3.25}, "mean_basin_volumes_Å3": {"Mg": 10.1, "In": 52.3, "Al": 52.5}}, "structure": {"cell": {"a": 7.709, "b": 8.273, "c": 10.246, "beta": 107.91}, "sites": [["Mg", "4e", 0, 0.1503, 0.25], ["Mg", "8f", 0.1103, 0.3514, 0.5338], ["Mg", "8f", 0.203, 0.1944, 0.8386], ["In", "4a", 0, 0, 0], ["Al", "4e", 0, 0.495, 0.25]], "relaxed_in": "r²SCAN", "starting_structure": "a calculated one from the Alexandria database"}, "ground_state": {"method": "r²SCAN", "program": "our DFT code", "energy_above_hull_meV_per_atom": 94, "magnetic_order": "none"}, "run_times": {"this_property": ["Our DFT code, r²SCAN single point with Bader charges (14 atoms, 300 k-points): 15 s on 16 vCPUs (AMD EPYC)."]}}